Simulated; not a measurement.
{"formula": "ZnSe", "space_group": "F-43m", "property": "the electronic and static permittivities, Born charges and optical vibrations at Γ", "method": {"name": "the dielectric response, starting from the crystal as relaxed in B3LYP", "program": "our DFT code", "run_in": "B3LYP", "by_quantity": ["birefringence: B3LYP, of the electrons alone, at long wavelengths; in size", "refractive index: B3LYP, of the electrons alone, at long wavelengths"], "in_general": "Perturbation theory gives the electronic permittivity and, except in most magnets, the Born charges. Where it can't take the ground state's functional, another stands in. Harmonic vibrations give the ions' part. Against measurements, r²SCAN's electronic permittivity was typically 5% off (HSE06's 2%), at worst 31% high or 66% low, and the top frequency 3%. Across 120 crystals, r²SCAN's static permittivity was typically 4% off below 20, and 21% above. Our DFT code gives the electrons' response and force constants. A repeat uses VASP. Our own scripts take slopes where runs give only forces or Berry phases, impose symmetry and sum rules, find the modes, and apply Gonze and Lee's formulas."}, "caution": "Some of these results are doubtful; see the notes after them.", "values": {"electronic_permittivity": 6.23, "static_permittivity": 10.0, "refractive_index": 2.496, "birefringence": 0, "lowest_optical_vibration_at_Γ_in_cm⁻¹": 190, "highest_vibration_at_Γ_without_the_longitudinal_shift_in_cm⁻¹": 190, "highest_vibration_at_Γ_with_the_longitudinal_shift_in_cm⁻¹": 240}, "structure": {"cell": {"a": 5.781}, "sites": [["Zn", "4a", 0, 0, 0], ["Se", "4c", 0.25, 0.25, 0.25]], "relaxed_in": "B3LYP", "starting_structure": "a measured one from the Crystallography Open Database"}, "notes_on_the_results": {"notes": ["Our DFT code calculated the response to a field and the vibrations at Γ by perturbation theory in B3LYP, for the relaxed crystal. The field's k-mesh was a little too coarse. So the response is corrected by two thirds of the change that r²SCAN shows from that mesh to a converged one, since HSE06's electronic permittivity changed by about that share in our tests. Uncorrected, its mean is 6.15.", "Electronic permittivity ε∞, with the ions held: 6.23. Well below the gap and above the vibrations, the mean gives a refractive index of 2.496.", "Born charges in e, as means over directions: Zn +2.17, Se −2.17.", "Static permittivity, with the ions free and the cell held: 9.95. The ions' part comes from the vibration at 190 cm⁻¹, whose kinetic energy is 55% Zn and 45% Se.", "Optical vibrations at Γ, without the longitudinal shift, in cm⁻¹: 190* (×3). Those marked * are infrared-active. With the field that a long polar wave brings, the highest frequency in any direction is 240 cm⁻¹."], "on_the_method": {"caveats": ["Our DFT code calculated the response to a field and the vibrations at Γ by perturbation theory in B3LYP, for the relaxed crystal. The field's k-mesh was a little too coarse. So the response is corrected by two thirds of the change that r²SCAN shows from that mesh to a converged one, since HSE06's electronic permittivity changed by about that share in our tests."]}}, "run_times": {"this_calculation": ["Our DFT code, B3LYP DFPT Γ-point phonons with their ground state (2 atoms, 7×7×7 k-mesh): 38 s on 16 vCPUs (Intel Xeon).", "Our DFT code, B3LYP single point (2 atoms, 5×5×5 k-mesh): 4 s on 16 vCPUs (Intel Xeon).", "Our DFT code, B3LYP DFPT permittivity and Born charges with their ground state, 2 runs (2 atoms): 13 s (5×5×5 k-mesh) and 28 s (7×7×7 k-mesh) on 16 vCPUs (Intel Xeon).", "Our DFT code, r²SCAN DFPT permittivity and Born charges with their ground state, 2 runs (2 atoms, 7×7×7 k-mesh): 12 s and 73 s (10×10×10 non-uniform k-mesh for the field's response in a reduced basis) on 4 vCPUs (Intel Xeon).", "Together these used 28 vCPU-minutes."]}}